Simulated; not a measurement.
{"formula": "CrMnIrAl", "space_group": "F-43m", "property": "orbital make-up of the electronic states", "method": {"name": "r²SCAN, with Löwdin's projections of the states", "program": "our DFT code", "known_error": "In our tests on 61 crystals, our DFT code and VASP agreed within 0.05 eV on a centre and 1 point on a share nine times in ten, but another choice of orbitals often changes a share by 10 to 60% of itself, and typically moves a centre by 0.1 eV, or by 0.3 for an early metal's d and 0.7 for a metal's p."}, "notes": ["Our DFT code projects the states on free atoms' orbitals, made orthogonal by Löwdin's method, and our own script averages over energy, so counts and shares are approximate.", "A shell's centre is the mean energy of the middle 80% of its filled states, over all its element's atoms, and its marks are the means around their 10% and 90% points. Its count includes its share of the bonds, so a formally empty shell has one too.", "Energies are from the Fermi level, and states are counted down to −12 eV, or −17 for Cr 3d and Al 3p. A shell may have gaps between its marks, so its centre is a mean and needn't be a level. Weight in a distant band can pull a mark far out, and the centre too.", "Densities of states are of both spins, and are converged to about 5%, except beside narrow peaks and in dips. Those at the Fermi level are averaged over about 0.1 eV, so beside a steep edge they take in its tail.", "The rest of the states lies in shells that aren't named, such as most elements' outer s, or in no orbital, as between the atoms. Most metals' empty p shells aren't projected on, so their neighbours' counts and shares take in part of that weight.", "These states are calculated without spin–orbit coupling, which would split Ir 5d.", "The remaining notes are on the crystal's structure and ground state.", "r²SCAN can give a metal moments that are too large, or that the real one lacks, and can choose the wrong order."], "values": {"filled_shells": {"Cr 3d": {"electrons_per_atom": 5.1, "centre_eV": -2.48, "lower_mark_eV": -4.8, "upper_mark_eV": -1.0}, "Mn 3d": {"electrons_per_atom": 5.5, "centre_eV": -2.95, "lower_mark_eV": -4.9, "upper_mark_eV": -1.2}, "Ir 5d": {"electrons_per_atom": 8.1, "centre_eV": -3.33, "lower_mark_eV": -5.2, "upper_mark_eV": -1.4}, "Al 3p": {"electrons_per_atom": 2.5, "centre_eV": -3.86, "lower_mark_eV": -6.6, "upper_mark_eV": -1.0}}, "states_at_the_fermi_level_per_eV_per_atom": 0.42, "mean_states_per_eV_per_atom_in_ranges_from_the_fermi_level": {"−1.5 to 0 eV": 0.6, "−0.3 to 0 eV": 0.47, "0 to 0.3 eV": 0.32, "0 to 1.5 eV": 0.46}, "shares_at_the_fermi_level_percent": {"Cr 3d": 45, "Ir 5d": 17, "Mn 3d": 14, "Al 3p": 12, "the rest": 12}, "states_at_the_fermi_level_per_eV_per_atom_of_its_element": {"Cr 3d": 0.76, "Mn 3d": 0.24, "Ir 5d": 0.29, "Al 3p": 0.2}}, "structure": {"cell": {"a": 6.033}, "sites": [["Cr", "4a", 0, 0, 0], ["Mn", "4c", 0.25, 0.25, 0.25], ["Ir", "4b", 0.5, 0.5, 0.5], ["Al", "4d", 0.75, 0.75, 0.75]], "relaxed_in": "r²SCAN", "starting_structure": "a calculated one from the Open Quantum Materials Database"}, "ground_state": {"method": "r²SCAN", "program": "our DFT code", "energy_above_hull_meV_per_atom": 0, "magnetic_order": "ferrimagnetic"}, "notes_on_the_results": {"notes": ["Within 1.5 eV of the Fermi level the density of states, per eV and atom and averaged over about 0.1 eV, is highest (1.78) at −1.45 eV. It stays above half of that from −2.73 to −1.27 eV, which reaches beyond those 1.5 eV. Within 1.5 eV of the Fermi level it is lowest (0.23) at +0.40 eV."]}, "run_times": {"this_property": ["Our DFT code, r²SCAN single point with density of states (4 atoms, 10×10×10 k-mesh, 19×19×19 k-mesh for the density of states, spin-polarised): 39 s on 4 vCPUs (AMD EPYC)."]}}